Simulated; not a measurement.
{"material": "Pbcn Mo₂C(010) on Pm-3m TbMg(111)", "family": "joints between two conductors", "design": {"substrate": "TbMg", "film": "Mo2C", "fit": 1}, "method": "One abrupt interface between two stoichiometric slabs in vacuum, at 0 K, with the film strained to the substrate. Indices are on the axes of each space group's standard setting. Each crystal was relaxed beforehand in r²SCAN+rVV10 in VASP. The learned potential PET-MAD ranked its faces and endings, and with D3 chose the arrangement, and but for magnetic metals and some other magnets set the film's thinning and inner displacements and each slab's far face, which DFT holds as they are. r²SCAN+rVV10 in our DFT code (PAW, 480 eV, dipole correction) relaxed up to 6 Å on each side of the interface, and the same atoms of each slab alone, for up to three pairs of endings. The values are those of the pair with the highest work of separation less the cost of its two cuts, which is the potential's less what the bare slabs gain in DFT.", "check_against_measurements": {"summary": "The works were compared with published values for 30 pairs. The 6 pairs of solid elements, whose values rest on estimated surface energies, were 0.27 J/m² off (root mean square), but the 24 of a metal on a carbide, nitride or boride, mostly measured as liquid drops and then raised by 28% (the median by which the solid metals' calculated surface energies exceed their liquids' measured surface tensions), were 1.3 J/m² too high on average, and their differences hardly beat predicting none (1.15 against 1.26 J/m²). The work functions of 41 faces, nearly all of elements, were 0.31 eV off, and 0.11 eV too low on average. Works between other compounds, and the distance, are unchecked. About a fifth of the library was added after this comparison: most of its magnets, ordered alloys and semimetals, every crystal of over 24 atoms, and those with Pr, Nd or a noble gas.", "properties": {"work of separation": {"bar": "missed, with an error in a change of 1.18 J/m², against a bar of 0.45 and 1.44 for predicting no change", "least_change_taken_as_resolved": "1.45 J/m²"}, "contact potential": {"bar": "missed, with an error in a change of 0.41 eV, against a bar of 0.30 and 0.82 for predicting no change", "least_change_taken_as_resolved": "0.45 eV"}}}, "known_limit": "Where our DFT code holds a lanthanide's 4f shell in the core, it uses pslibrary's PAW files with an added f projector. That projector was set by agreement with VASP, so a repeat in VASP isn't wholly independent.", "warnings": ["The 4f electrons of Tb are held in the core, as for a trivalent atom, by pslibrary's PAW files with an added f projector that was set by agreement with VASP.", "Nothing tests how far the two crystals would react in time, or whether this interface could be grown. Other faces, endings or oxygen contents can give very different values."], "caution": "Some of these results are doubtful; see the notes after them.", "substrate": {"formula": "TbMg", "space_group": "Pm-3m", "lattice_lengths_A": [3.788, 3.788, 3.788], "face": "(111)", "cells_in_the_ending": 1, "outer_planes_before_relaxing": "Tb, Mg at 1.1 Å, Tb at 2.2 Å", "on_the_relaxed_bare_face": "each element's outermost atom lies at a depth of 0.0 Å for Tb and 1.0 Å for Mg", "bare_work_function_eV": 2.76}, "film": {"formula": "Mo2C", "space_group": "Pbcn", "lattice_lengths_A": [4.721, 6.046, 5.207], "face": "(010)", "cells_in_the_ending": 1, "outer_planes_before_relaxing": "Mo₂C, Mo₂C at 1.5 Å", "on_the_relaxed_bare_face": "each element's outermost atom lies at a depth of 0.0 Å for C and 0.3 Å for Mo", "note": "The lattice lengths are the unstrained crystal's, and the bare levels the strained film's.", "bare_work_function_eV": 4.21}, "fit": "2 cells of Mo₂C(010) on 2 of TbMg(111), with [001] along [10-1], in 49.7 Å² and 72 atoms; the film is strained by +2.9% and −1.7% in the plane and −0.4% along its normal", "values": {"work_of_separation_J_per_m2": 4.0, "shortest_distance_across_A": 2.2, "contact_potential_eV": 1.44}, "standard_errors": {}, "definitions": {"work_of_separation_J_per_m2": "The energy to part the interface into two relaxed slabs, with the film still strained.", "shortest_distance_across_A": "The shortest distance between an atom of the substrate and one of the film.", "contact_potential_eV": "The film's work function less the substrate's, on the bare faces that join."}, "search": ["the learned potential PET-MAD, with D3's dispersion, relaxed 32 placings of 4 pairs of endings, and has a work of separation of 3.93 J/m² for this one", "TbMg ends, before relaxing and in one cell of its face, in Tb, Mg at 1.1 Å, Tb at 2.2 Å", "Mo₂C ends, before relaxing and in one cell of its face, in Mo₂C, Mo₂C at 1.5 Å", "the potential has no spin, and was given Y in place of Tb"], "other_endings": ["in the same DFT with Mo₂C ending in another arrangement of the same planes, which ranks 0.17 J/m² behind: contact potential +1.71 eV and work of separation 3.89 J/m², with a bare work function of 4.47 eV for Mo₂C and C–Tb nearest across (its joined cell's furthest atom, of Tb, moved 1.72 Å; less sure, for a rearranged joined cell)", "in the same DFT with TbMg ending in Mg, Tb at 1.1 Å, Mg at 2.2 Å, which ranks 0.47 J/m² behind: contact potential +0.67 eV and work of separation 3.53 J/m², with a bare work function of 3.54 eV for TbMg and C–Mg nearest across (its joined cell's furthest atom, of Tb, moved 1.41 Å; less sure, for a rearranged joined cell)"], "bonding": "shortest distance across 2.20 Å (C–Mg, the film's atom first); contacts within 1.17 times their covalent radii and 0.7 Å of both atoms' shortest: C–Mg 2.0 per nm² at 2.20 Å, C–Tb 6.0 per nm² at 2.41–2.48 Å, Mo–Mg 2.0 per nm² at 2.83 Å, Mo–Tb 8.0 per nm² at 2.98–3.16 Å", "structure": {"cell_A": [[5.358, 0.0, 0.0], [0.0, 9.28, 0.0], [0.0, 0.0, 38.4]], "symbols": "Mg Tb Mg Tb Mg Tb Mg Tb Mg Tb Mg Tb Mg Tb Mg Tb Mg Tb Mg Tb Mg Tb Mg Tb C Mo Mo Mo Mo C C Mo Mo Mo Mo C C Mo Mo Mo Mo C C Mo Mo Mo Mo C C Mo Mo Mo Mo C C Mo Mo Mo Mo C C Mo Mo Mo Mo C C Mo Mo Mo Mo C", "substrate_atoms": 24, "positions_from_the_learned_potential_A": [[0.0, 3.09, 7.17], [2.68, 1.54, 8.21], [0.0, 9.27, 8.98], [5.36, 3.09, 10.22], [2.68, 1.55, 11.39], [0.0, -0.0, 12.41], [0.0, 3.09, 13.5], [2.68, 1.67, 14.66], [0.04, 9.21, 15.47], [0.06, 8.92, 18.8], [2.6, 6.56, 19.23], [5.33, 4.71, 18.77], [2.68, 7.73, 7.17], [5.36, 6.18, 8.21], [2.68, 4.63, 8.98], [2.68, 7.73, 10.22], [0.0, 6.19, 11.39], [2.68, 4.64, 12.41], [2.68, 7.73, 13.5], [0.0, 6.05, 14.84], [2.66, 4.63, 16.3], [2.73, 8.01, 16.59], [5.32, 2.57, 16.53], [2.6, 2.06, 18.7], [3.98, 7.84, 31.23], [0.2, 9.07, 30.92], [2.39, 6.62, 30.91], [4.9, 6.59, 29.7], [3.05, 9.09, 29.71], [1.3, 7.84, 29.73], [3.97, 5.52, 28.13], [2.19, 6.72, 28.13], [0.39, 8.97, 28.13], [3.04, 8.98, 26.68], [4.9, 6.71, 26.68], [1.29, 5.52, 26.66], [3.97, 7.86, 25.16], [0.37, 9.05, 25.1], [2.21, 6.66, 25.12], [4.9, 6.64, 23.74], [3.06, 9.05, 23.7], [1.29, 7.87, 23.65], [3.95, 5.5, 22.18], [2.21, 6.72, 22.15], [0.39, 8.98, 22.07], [2.96, 8.98, 20.76], [4.97, 6.74, 20.91], [1.28, 5.51, 20.64], [3.98, 3.2, 31.23], [0.2, 4.43, 30.92], [2.39, 1.98, 30.91], [4.9, 1.95, 29.7], [3.05, 4.45, 29.71], [1.3, 3.2, 29.73], [3.97, 0.88, 28.13], [2.19, 2.08, 28.13], [0.39, 4.33, 28.13], [3.04, 4.34, 26.68], [4.9, 2.07, 26.68], [1.29, 0.88, 26.66], [3.97, 3.19, 25.16], [0.38, 4.39, 25.12], [2.21, 2.0, 25.1], [4.88, 2.0, 23.69], [3.04, 4.39, 23.74], [1.29, 3.18, 23.64], [3.99, 0.89, 22.09], [2.22, 2.08, 22.06], [0.34, 4.29, 22.11], [2.93, 4.3, 20.84], [5.01, 2.11, 20.74], [1.31, 0.9, 20.48]], "relaxed_positions_A": [[0.0, 3.09, 7.17], [2.68, 1.54, 8.21], [0.0, 9.27, 8.98], [5.36, 3.09, 10.22], [2.68, 1.55, 11.39], [0.0, 0.0, 12.41], [0.0, 3.09, 13.5], [2.68, 1.64, 14.67], [0.03, 9.22, 15.44], [0.06, 8.96, 18.77], [2.6, 6.56, 19.2], [5.34, 4.75, 18.75], [2.68, 7.73, 7.17], [5.36, 6.18, 8.21], [2.68, 4.63, 8.98], [2.68, 7.73, 10.22], [0.0, 6.19, 11.39], [2.68, 4.64, 12.41], [2.68, 7.73, 13.5], [0.01, 6.04, 14.87], [2.66, 4.6, 16.27], [2.72, 8.04, 16.58], [5.31, 2.56, 16.51], [2.58, 2.04, 18.7], [3.98, 7.85, 31.25], [0.2, 9.08, 30.94], [2.4, 6.63, 30.94], [4.91, 6.6, 29.73], [3.05, 9.1, 29.73], [1.3, 7.85, 29.75], [3.97, 5.53, 28.15], [2.19, 6.72, 28.16], [0.4, 8.98, 28.16], [3.05, 8.99, 26.71], [4.9, 6.72, 26.71], [1.29, 5.53, 26.69], [3.98, 7.86, 25.16], [0.38, 9.05, 25.13], [2.21, 6.67, 25.14], [4.9, 6.63, 23.75], [3.07, 9.07, 23.7], [1.29, 7.88, 23.66], [3.96, 5.51, 22.16], [2.2, 6.74, 22.15], [0.4, 8.99, 22.09], [2.97, 8.97, 20.77], [4.97, 6.77, 20.91], [1.29, 5.51, 20.63], [3.98, 3.21, 31.25], [0.2, 4.44, 30.94], [2.4, 1.99, 30.94], [4.91, 1.96, 29.73], [3.05, 4.46, 29.73], [1.3, 3.21, 29.75], [3.97, 0.89, 28.15], [2.19, 2.08, 28.16], [0.4, 4.34, 28.16], [3.05, 4.35, 26.71], [4.9, 2.08, 26.71], [1.29, 0.89, 26.69], [3.97, 3.2, 25.16], [0.38, 4.39, 25.15], [2.21, 2.02, 25.14], [4.88, 1.99, 23.71], [3.04, 4.43, 23.75], [1.29, 3.19, 23.66], [3.98, 0.9, 22.08], [2.2, 2.09, 22.07], [0.36, 4.3, 22.12], [2.95, 4.3, 20.86], [4.98, 2.13, 20.78], [1.29, 0.91, 20.49]], "largest_force_eV_per_A": 0.034}, "notes_on_the_results": {"warnings": ["The joined cell has rearranged, moving an atom of Tb in TbMg by 4.5 Å, and another search could end elsewhere.", "In the joined cell, through much of the slab of TbMg, some distances between neighbours have changed by about 0.6 Å beyond any strain, so it may no longer have the structure that is named."]}, "run_times": ["structure search with the learned potential PET-MAD and D3 (72 atoms): 151 s on 16 vCPUs (Intel Xeon).", "r²SCAN+rVV10 relaxation of a slab in our DFT code, 7 runs (24 to 72 atoms): 24 to 179 s each on 16 vCPUs (AMD EPYC, Intel Xeon).", "r²SCAN+rVV10 single point of a slab in our DFT code, 7 runs (24 to 72 atoms): 23 to 216 s each on 16 vCPUs (AMD EPYC)."]}